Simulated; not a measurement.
{"formula": "LaSbS3", "space_group": "P2_1/c", "property": "infrared spectrum", "method": {"name": "r²SCAN+rVV10, from the harmonic vibrations at Γ and the Born charges, with the response to a field in r²SCAN", "program": "dft", "known_error": "In our tests of r²SCAN on 200 measured infrared and Raman lines of 41 crystals, half of the frequencies were within 1.6% and nine in ten within 7%, soft ones worst, but no intensity was compared with a measurement."}, "notes": ["By symmetry, the optical modes are 15Ag + 15Bg, seen in Raman spectra alone; and 14Au + 13Bu, seen in infrared spectra alone.", "Only a few kinds of bond are examined in naming a mode's motion, so it may also stretch others.", "The lines are at their harmonic, transverse frequencies. Stability away from Γ wasn't calculated. Intensities are areas, averaged over directions and for a mole of the formula as it's written. A relative one has the largest as 100, and is null where symmetry forbids the line. Brackets give the direction of the field that is absorbed. Only the main shares of the kinetic energy are given.", "The values leave out spin–orbit coupling.", "The remaining notes are on the crystal's structure and ground state.", "The gap in r²SCAN+rVV10 is typically 20 to 30% too narrow, by our tests."], "caution": "Some of these results are doubtful; see the notes after them.", "values": {"infrared_active_lines": 27, "strongest_line_cm-1": 293, "its_intensity_km_per_mol": 345, "total_intensity_km_per_mol": 2189, "highest_polar_longitudinal_frequency_cm-1": 369, "lines": [{"frequency_cm-1": 28, "symmetry": "Au (∥ b)", "relative_intensity": 3, "raman_active": false, "kinetic_energy": "Sb 39%, La 38%, S 23%"}, {"frequency_cm-1": 38, "symmetry": "Ag", "relative_intensity": null, "raman_active": true, "kinetic_energy": "Sb 42%, La 38%, S 20%"}, {"frequency_cm-1": 46, "symmetry": "Ag", "relative_intensity": null, "raman_active": true, "kinetic_energy": "Sb 51%, La 30%, S 19%", "motion": "shifts SbS₃ groups"}, {"frequency_cm-1": 52, "symmetry": "Bg", "relative_intensity": null, "raman_active": true, "kinetic_energy": "La 44%, Sb 40%, S 15%"}, {"frequency_cm-1": 62, "symmetry": "Ag", "relative_intensity": null, "raman_active": true, "kinetic_energy": "La 73%"}, {"frequency_cm-1": 69, "symmetry": "Au (∥ b)", "relative_intensity": 2, "raman_active": false, "kinetic_energy": "La 62%, S 23%, Sb 15%"}, {"frequency_cm-1": 74, "symmetry": "Bu (⊥ b)", "relative_intensity": 9, "raman_active": false, "kinetic_energy": "Sb 44%, La 37%, S 19%"}, {"frequency_cm-1": 76, "symmetry": "Bg", "relative_intensity": null, "raman_active": true, "kinetic_energy": "Sb 44%, La 36%, S 20%"}, {"frequency_cm-1": 81, "symmetry": "Bu (⊥ b)", "relative_intensity": 0, "raman_active": false, "kinetic_energy": "La 43%, Sb 38%, S 19%"}, {"frequency_cm-1": 83, "symmetry": "Bg", "relative_intensity": null, "raman_active": true, "kinetic_energy": "Sb 61%, La 22%, S 16%", "motion": "shifts SbS₃ groups"}, {"frequency_cm-1": 85, "symmetry": "Au (∥ b)", "relative_intensity": 4, "raman_active": false, "kinetic_energy": "Sb 60%, La 23%, S 17%", "motion": "shifts SbS₃ groups"}, {"frequency_cm-1": 90, "symmetry": "Bg", "relative_intensity": null, "raman_active": true, "kinetic_energy": "La 56%, Sb 28%, S 16%"}, {"frequency_cm-1": 90, "symmetry": "Ag", "relative_intensity": null, "raman_active": true, "kinetic_energy": "La 62%, Sb 25%"}, {"frequency_cm-1": 100, "symmetry": "Au (∥ b)", "relative_intensity": 10, "raman_active": false, "kinetic_energy": "La 48%, Sb 38%"}, {"frequency_cm-1": 106, "symmetry": "Au (∥ b)", "relative_intensity": 2, "raman_active": false, "kinetic_energy": "Sb 46%, La 36%, S 18%"}, {"frequency_cm-1": 106, "symmetry": "Ag", "relative_intensity": null, "raman_active": true, "kinetic_energy": "Sb 67%, La 20%", "motion": "shifts SbS₃ groups"}, {"frequency_cm-1": 108, "symmetry": "Bu (⊥ b)", "relative_intensity": 4, "raman_active": false, "kinetic_energy": "Sb 41%, La 39%, S 20%"}, {"frequency_cm-1": 111, "symmetry": "Ag", "relative_intensity": null, "raman_active": true, "kinetic_energy": "La 43%, Sb 43%"}, {"frequency_cm-1": 122, "symmetry": "Bg", "relative_intensity": null, "raman_active": true, "kinetic_energy": "La 41%, Sb 39%, S 20%"}, {"frequency_cm-1": 125, "symmetry": "Bu (⊥ b)", "relative_intensity": 1, "raman_active": false, "kinetic_energy": "S 72%, Sb 16%", "motion": "turns SbS₃ groups"}, {"frequency_cm-1": 130, "symmetry": "Bg", "relative_intensity": null, "raman_active": true, "kinetic_energy": "La 49%, S 32%, Sb 19%"}, {"frequency_cm-1": 133, "symmetry": "Bu (⊥ b)", "relative_intensity": 36, "raman_active": false, "kinetic_energy": "S 53%, La 37%", "motion": "stretches La–S"}, {"frequency_cm-1": 145, "symmetry": "Au (∥ b)", "relative_intensity": 9, "raman_active": false, "kinetic_energy": "S 84%", "motion": "turns SbS₃ groups"}, {"frequency_cm-1": 148, "symmetry": "Bg", "relative_intensity": null, "raman_active": true, "kinetic_energy": "S 79%, La 18%", "motion": "turns SbS₃ groups"}, {"frequency_cm-1": 158, "symmetry": "Bg", "relative_intensity": null, "raman_active": true, "kinetic_energy": "S 84%", "motion": "turns SbS₃ groups"}, {"frequency_cm-1": 161, "symmetry": "Au (∥ b)", "relative_intensity": 24, "raman_active": false, "kinetic_energy": "S 89%", "motion": "turns SbS₃ groups"}, {"frequency_cm-1": 163, "symmetry": "Ag", "relative_intensity": null, "raman_active": true, "kinetic_energy": "S 94%", "motion": "stretches La–S"}, {"frequency_cm-1": 166, "symmetry": "Bu (⊥ b)", "relative_intensity": 2, "raman_active": false, "kinetic_energy": "S 63%, Sb 21%, La 16%"}, {"frequency_cm-1": 167, "symmetry": "Ag", "relative_intensity": null, "raman_active": true, "kinetic_energy": "S 92%", "motion": "turns SbS₃ groups"}, {"frequency_cm-1": 168, "symmetry": "Au (∥ b)", "relative_intensity": 0, "raman_active": false, "kinetic_energy": "S 82%", "motion": "turns SbS₃ groups"}, {"frequency_cm-1": 177, "symmetry": "Bu (⊥ b)", "relative_intensity": 48, "raman_active": false, "kinetic_energy": "S 87%", "motion": "turns SbS₃ groups"}, {"frequency_cm-1": 190, "symmetry": "Ag", "relative_intensity": null, "raman_active": true, "kinetic_energy": "S 93%", "motion": "turns SbS₃ groups"}, {"frequency_cm-1": 196, "symmetry": "Bg", "relative_intensity": null, "raman_active": true, "kinetic_energy": "S 90%", "motion": "bends SbS₃ groups"}, {"frequency_cm-1": 199, "symmetry": "Bu (⊥ b)", "relative_intensity": 77, "raman_active": false, "kinetic_energy": "S 81%", "motion": "bends SbS₃ groups"}, {"frequency_cm-1": 203, "symmetry": "Bg", "relative_intensity": null, "raman_active": true, "kinetic_energy": "S 94%", "motion": "stretches La–S"}, {"frequency_cm-1": 206, "symmetry": "Au (∥ b)", "relative_intensity": 0, "raman_active": false, "kinetic_energy": "S 88%", "motion": "bends SbS₃ groups"}, {"frequency_cm-1": 208, "symmetry": "Ag", "relative_intensity": null, "raman_active": true, "kinetic_energy": "S 84%", "motion": "stretches La–S"}, {"frequency_cm-1": 208, "symmetry": "Bu (⊥ b)", "relative_intensity": 71, "raman_active": false, "kinetic_energy": "S 82%", "motion": "stretches La–S"}, {"frequency_cm-1": 215, "symmetry": "Au (∥ b)", "relative_intensity": 100, "raman_active": false, "kinetic_energy": "S 84%", "motion": "bends SbS₃ groups"}, {"frequency_cm-1": 217, "symmetry": "Ag", "relative_intensity": null, "raman_active": true, "kinetic_energy": "S 90%", "motion": "bends SbS₃ groups"}, {"frequency_cm-1": 228, "symmetry": "Bg", "relative_intensity": null, "raman_active": true, "kinetic_energy": "S 87%", "motion": "bends SbS₃ groups"}, {"frequency_cm-1": 237, "symmetry": "Bu (⊥ b)", "relative_intensity": 3, "raman_active": false, "kinetic_energy": "S 93%", "motion": "bends SbS₃ groups"}, {"frequency_cm-1": 237, "symmetry": "Au (∥ b)", "relative_intensity": 0, "raman_active": false, "kinetic_energy": "S 96%", "motion": "bends SbS₃ groups"}, {"frequency_cm-1": 240, "symmetry": "Ag", "relative_intensity": null, "raman_active": true, "kinetic_energy": "S 97%", "motion": "bends SbS₃ groups"}, {"frequency_cm-1": 250, "symmetry": "Bg", "relative_intensity": null, "raman_active": true, "kinetic_energy": "S 97%", "motion": "bends SbS₃ groups"}, {"frequency_cm-1": 290, "symmetry": "Bu (⊥ b)", "relative_intensity": 56, "raman_active": false, "kinetic_energy": "S 81%, Sb 18%", "motion": "stretches Sb–S antisymmetrically"}, {"frequency_cm-1": 293, "symmetry": "Au (∥ b)", "relative_intensity": 100, "raman_active": false, "kinetic_energy": "S 85%", "motion": "stretches Sb–S antisymmetrically"}, {"frequency_cm-1": 297, "symmetry": "Ag", "relative_intensity": null, "raman_active": true, "kinetic_energy": "S 84%, Sb 15%", "motion": "stretches Sb–S antisymmetrically"}, {"frequency_cm-1": 305, "symmetry": "Bg", "relative_intensity": null, "raman_active": true, "kinetic_energy": "S 80%, Sb 19%", "motion": "stretches Sb–S antisymmetrically"}, {"frequency_cm-1": 312, "symmetry": "Ag", "relative_intensity": null, "raman_active": true, "kinetic_energy": "S 87%", "motion": "stretches Sb–S antisymmetrically"}, {"frequency_cm-1": 318, "symmetry": "Au (∥ b)", "relative_intensity": 10, "raman_active": false, "kinetic_energy": "S 83%, Sb 15%", "motion": "stretches Sb–S antisymmetrically"}, {"frequency_cm-1": 321, "symmetry": "Bu (⊥ b)", "relative_intensity": 29, "raman_active": false, "kinetic_energy": "S 88%", "motion": "stretches Sb–S antisymmetrically"}, {"frequency_cm-1": 335, "symmetry": "Bg", "relative_intensity": null, "raman_active": true, "kinetic_energy": "S 86%", "motion": "stretches Sb–S antisymmetrically"}, {"frequency_cm-1": 354, "symmetry": "Bg", "relative_intensity": null, "raman_active": true, "kinetic_energy": "S 85%", "motion": "stretches Sb–S"}, {"frequency_cm-1": 356, "symmetry": "Bu (⊥ b)", "relative_intensity": 35, "raman_active": false, "kinetic_energy": "S 86%", "motion": "stretches Sb–S symmetrically"}, {"frequency_cm-1": 361, "symmetry": "Au (∥ b)", "relative_intensity": 0, "raman_active": false, "kinetic_energy": "S 89%", "motion": "stretches Sb–S"}, {"frequency_cm-1": 364, "symmetry": "Ag", "relative_intensity": null, "raman_active": true, "kinetic_energy": "S 89%", "motion": "stretches Sb–S symmetrically"}]}, "structure": {"cell": {"a": 7.323, "b": 7.529, "c": 10.049, "beta": 111.98}, "sites": [["La", "4e", 0.0399, 0.2451, 0.1615], ["Sb", "4e", 0.4113, 0.6477, 0.6923], ["S", "4e", 0.1548, 0.6217, 0.1378], ["S", "4e", 0.2388, 0.052, 0.9913], ["S", "4e", 0.285, 0.5125, 0.858]], "relaxed_in": "r²SCAN+rVV10", "starting_structure": "a calculated one from the Alexandria database"}, "ground_state": {"method": "r²SCAN+rVV10", "program": "dft", "energy_above_hull_meV_per_atom": 36, "magnetic_order": "none"}, "notes_on_the_results": {"notes": ["The second strongest line, at 215 cm⁻¹, is 100% as strong as the strongest, so a small error could make them change places.", "The Born charges, as means over directions and each element's atoms, are 4.32 for La, 2.63 for Sb and −2.32 for S. A line's dipole needn't follow from the mean Born charges, since their principal values run from 1.95 to 3.20 for Sb and from −3.60 to −1.29 for S.", "The remaining notes are on the crystal's structure and ground state.", "The crystal's relaxation moved far from the starting structure."]}, "run_times": {"this_property": ["r²SCAN+rVV10 finite-difference Γ-point phonons with their ground state (20 atoms, 30 k-points): 3.7 min on 16 vCPUs (Intel Xeon 6975P-C).", "r²SCAN DFPT permittivity and Born charges with their ground state (20 atoms, 30 k-points, further k-points of its own for the field's response): 76 s on 4 vCPUs (Intel Xeon 6975P-C).", "Together these used 64 vCPU-minutes."]}}